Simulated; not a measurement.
{"formula": "NiSb(PO4)2", "space_group": "P2_1/m", "property": "refractive index and optical absorption", "method": {"name": "r²SCAN+U by independent particles, moved to HSE06's gap, without excitons, local fields, phonons or spin–orbit coupling", "program": "dft", "known_error": "We have no test on magnets, and in our tests on 54 other crystals with direct gaps over 1.2 eV, it missed the refractive index measured below the gap by 3% on average."}, "notes": ["Spin–orbit coupling, which is left out, may change the gap and this spectrum.", "HSE06 can hold up moments and open a false gap in a compound that is really a metal, as many with one d electron or a mixed valence are.", "The onsets share the error of HSE06's gap. In our tests on 44 magnetic insulators of 3d metals, HSE06 missed the measured gap, mostly an edge of absorption, by 0.7 eV on average, and was usually too wide.", "The remaining notes are on the crystal's structure and ground state.", "In our tests on oxides of divalent Mn or Ni, the gap in r²SCAN with a U was mostly too narrow, by up to 1.8 eV.", "r²SCAN+U can choose the wrong magnetic order, or give one to a crystal that really has none."], "caution": "Some of these results are doubtful; see the notes after them.", "values": {"refractive_index_at_long_wavelengths": 2.59, "electronic_permittivity": 7.28, "refractive_index_at_589_nm": 1.14, "refractive_index_at_589_nm_by_polarisation": {"nearly perpendicular to the ac plane": 0.04, "at 9° from c": 1.57, "nearly perpendicular to the bc plane": 1.81}, "birefringence_at_long_wavelengths": 1.696, "birefringence_at_589_nm": 1.771, "abbe_number": null, "onset_of_direct_absorption_at_1_per_μm_eV": 1.1, "onset_above_band_gap_eV": 0.05, "onset_of_direct_absorption_at_10_per_μm_eV": 1.12, "direct_absorption_at_589_nm_per_μm": null, "efficiency_of_an_ideal_solar_cell_0.5_μm_thick_by_direct_absorption_percent": 24.8}, "structure": {"cell": {"a": 4.794, "b": 6.113, "c": 9.815, "beta": 93.14}, "sites": [["Ni", "2e", 0.0892, 0.25, 0.2261], ["Sb", "2e", 0.4214, 0.25, 0.714], ["P", "2e", 0.6506, 0.25, 0.4112], ["P", "2e", 0.8763, 0.25, 0.9106], ["O", "2e", 0.1883, 0.25, 0.882], ["O", "2e", 0.3372, 0.25, 0.392], ["O", "2e", 0.7348, 0.25, 0.5646], ["O", "2e", 0.8418, 0.25, 0.0607], ["O", "4f", 0.282, 0.5552, 0.1668], ["O", "4f", 0.209, 0.5553, 0.6627]], "relaxed_in": "r²SCAN+U (U = 2.4 eV on Ni)", "starting_structure": "a calculated one from the Materials Project"}, "ground_state": {"method": "r²SCAN+U", "program": "dft", "energy_above_hull_meV_per_atom": 118, "magnetic_order": "antiferromagnetic"}, "notes_on_the_results": {"notes": ["Every transition is moved up by 0.69 eV, which makes the least direct gap 1.10 eV, as in HSE06. The band gap in HSE06 is 1.05 eV, and without phonons nothing is absorbed between the two.", "The transition across r²SCAN+U's least direct gap is weak: its Kane energy 2|p|²/m is 0.13 eV, as a mean over polarisations. No transition at that point up to 3.0 eV higher has a mean Kane energy of 1 eV. But absorption is strong just above that gap, so the transition across the least direct gap doesn't describe the edge.", "The polarisations' onsets lie close together: their spread, from where one reaches 1 per μm to where all do, is 0.02 eV.", "Up to 8 eV, the mean ε₂, smoothed by 0.1 eV, has peaks of 16 at 1.4 eV, 0.85 at 3.6 eV, 2.6 at 5.8 eV and 1.7 at 6.8 eV.", "Light of 589 nm lies above the direct gap, so the index there is the real part of a complex one, which we haven't tested and which can change fast with the wavelength. The mean index rises by 0.1135 from 656 to 486 nm, for an Abbe number of 1.2, which doesn't count, since the crystal absorbs at or near those wavelengths.", "The mean indices, the absorption, its onsets and the efficiency are from n and k averaged over the three principal polarisations, whose permittivities are the eigenvalues of the complex tensor. The electronic permittivity is the mean of those eigenvalues in the static limit, and so needn't be the mean index squared. At 589 nm the three polarisations have indices of 0.04, 1.57 and 1.81, and coefficients 4πk/λ of 40, 1.8 and 0.21 per μm. Where the polarisations differ much, a real film or powder can be far from their mean, depending on its grains' size and orientation. For the first polarisation, ε₁ is negative, and a flat face would reflect 97% of the light, so the coefficient says how fast light dies away inside the crystal, and not how much of a beam is absorbed. No mean absorption is given at that wavelength, since at least one polarisation both absorbs and has a negative ε₁, with a reflectance of over 90%, so its coefficient is no fair measure of its absorption. Strong transitions at lower photon energies push at least one polarisation's ε₁ near or below zero there. Local fields and those transitions' lifetimes would move and weaken that resonance, so the values at this wavelength are only rough.", "Sunlight (AM1.5G) offers 45.5 mA/cm² above the band gap of 1.05 eV, of which a film 500 nm thick on a mirror, with no reflection at its front, absorbs 35.7. With only the radiative loss of a perfect absorber with that gap, a film's efficiency would be 24.8%. That is as uncertain as the absorption near the edge.", "At photon energies where a polarisation has a negative ε₁ and an ε₂ under 0.05, it reflects light and hardly absorbs it, so its k counts as zero in the absorption, the onsets and the efficiency. That holds for a uniform film, and for these smeared lines, which have no far tails. Lines with tails could absorb much of that light, and so could a film of very fine grains, unless all three ε₁ are negative. Counting that k would raise the efficiency from 24.8 to 28.7%.", "The shift exceeds the gap that it corrects, so the strength of the absorption near the edge is uncertain. Where that absorption is strong, the index is uncertain too, even at long wavelengths. In a magnet one shift for all transitions is crude, and those within an ion's own shell, which colour many such crystals, are missing. Its magnetic order, with its orbitals, has less symmetry than the given structure, and so adds to any difference between polarisations. Domains, or warmth, would average that part out. If p, d or f levels of Sb form a band edge, spin–orbit coupling mixes them, which can brighten a weak or forbidden transition, though not one that parity forbids.", "The remaining notes are on the crystal's structure and ground state.", "In its magnetic order, a distortion strains the crystal by up to 0.2% and shifts atoms by up to 0.03 Å, which is averaged out in the structure that is given."]}, "run_times": {"this_property": ["HSE06 single point with band energies (48 atoms, 18 k-points, bands at 10 k-points, spin-polarised): 2.1 min on 32 vCPUs (AMD EPYC).", "r²SCAN+U single point with independent-particle optics (48 atoms, 64 k-points, 332 bands, k·p interpolation between the k-points, spin-polarised): 4.1 min on 16 vCPUs (AMD EPYC).", "r²SCAN+U single point with independent-particle optics (48 atoms, 64 k-points, 1 k-point for the optics, 74 empty bands, spin-polarised): 3.3 min on 16 vCPUs (AMD EPYC).", "Together these used 3.1 vCPU-hours."]}}